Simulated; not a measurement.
{"formula": "TlRhMo2O8", "space_group": "P-3m1", "property": "effective masses", "method": {"name": "r²SCAN without spin–orbit coupling or phonons, as the bare bands' conductivity masses, averaged over each edge's carriers at 300 K", "program": "The DFT code and BoltzTraP2 26.3.1"}, "notes": ["A carrier's mass is the harmonic mean over directions.", "The distance to the next band is the least at one k-point, among the states within 0.1 eV of the edge.", "Values are capped at 50 mₑ. A heavier mass is only rough, and the interpolation's noise can make it far too light.", "Coordinates of k are in the reciprocal axes of the conventional cell.", "The remaining notes are on the crystal's structure and ground state.", "In our tests on compounds of Rh, Ir, Pd, Pt or Au with oxygen or a halogen, the gap in r²SCAN was typically 30 to 50% narrower than HSE06's, which may itself be too wide."], "caution": "Some of these results are doubtful; see the notes after them.", "structure": {"cell": {"a": 5.702, "c": 7.348}, "sites": [["Tl", "1a", 0, 0, 0], ["Rh", "1b", 0, 0, 0.5], ["Mo", "2d", "1/3", "2/3", 0.2661], ["O", "2d", "1/3", "2/3", 0.0315], ["O", "6i", 0.1617, 0.8383, 0.3399]], "relaxed_in": "r²SCAN", "starting_structure": "a calculated one from the Alexandria database"}, "values": {"electron_mass_mₑ": 3.0, "electron_masses_by_direction_mₑ": {"in the ab plane": 2.0, "along c": "over 50"}, "electron_density_of_states_mass_mₑ": 14, "effective_density_of_conduction_states_at_300_K_per_cm3": 1.3e+21, "conduction_bottom_at": "near k = (0.17, 0.17, 0.5)", "distance_to_the_next_conduction_band_eV": 0.06, "hole_mass_mₑ": 2.7, "hole_masses_by_direction_mₑ": {"in the ab plane": 1.9, "along c": 13}, "hole_density_of_states_mass_mₑ": 9.0, "effective_density_of_valence_states_at_300_K_per_cm3": 6.8e+20, "valence_top_at": "L", "distance_to_the_next_valence_band_eV": 0.09}, "ground_state": {"method": "r²SCAN", "program": "dft", "energy_above_hull_meV_per_atom": 19, "magnetic_order": "none"}, "notes_on_the_results": {"notes": ["Electrons, whose edge lies at a point near k = (0.17, 0.17, 0.5): 2.02 mₑ in the ab plane and 1600 along c, with a harmonic mean of 3.03. Their density-of-states mass, with all bands and valleys, is 13.6 mₑ. At the edge's own wavevector, the next band lies 0.28 eV higher. Among the states within 0.1 eV of the edge, that vertical distance falls to about 0.06 eV.", "HSE06 puts the valence top at Γ, so the holes' masses may differ from these."], "on_the_method": {"known_error": "We have no test on bands as narrow as its electrons', whose masses depend strongly on the functional, and whose real carriers often hop as small polarons."}}, "run_times": {"this_property": ["r²SCAN single point with band energies, 3 runs (12 atoms, 48 k-points): from 8 s (bands at 2 k-points) to 19 s (bands at 38 k-points) on 4 vCPUs (Intel Xeon), summing to 36 s.", "r²SCAN single point with band energies, 4 runs (12 atoms, 48 k-points): from 10 s (bands at 267 k-points) to 16 s (bands at 320 k-points) on 16 vCPUs, summing to 54 s.", "BoltzTraP2, band interpolation and Boltzmann transport (12 atoms, 5 bands, 509 irreducible k-points): 17 s on 4 vCPUs (AMD EPYC).", "Together these used 18 vCPU-minutes."]}}